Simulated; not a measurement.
{"formula": "Y3AuS", "space_group": "Pnma", "property": "Mössbauer parameters", "of": {"nucleus": "197Au"}, "method": {"name": "r²SCAN+rVV10", "program": "dft", "known_error": "Those of linear gold(I) were 11 to 38% too small, and those of square-planar gold(III) up to 1.9 mm/s off, most of all where the measured one is near zero."}, "notes": ["Spin–orbit coupling is left out, which can move the gradients at and beside Au. In our tests it moved some heavy elements' by next to nothing, and Bi's in Bi₂Se₃ by over half.", "Where the asymmetry is near 1, the signs and Vzz's axis say little.", "The line was fitted to shifts from −1.47 to +2.45 mm/s, so one outside that range may be further off."], "values": {"sites": {"Au": {"isomer_shift_mm_per_s": null, "quadrupole_splitting_mm_per_s": -2.62, "Vzz_1e21_V_per_m2": -22.3, "asymmetry": 0.82, "Vzz_axis": "at 83° to its shortest bond (to Y)"}}}, "structure": {"cell": {"a": 8.871, "b": 3.818, "c": 14.663}, "sites": [["Y", "4c", 0.0096, 0.25, 0.1094], ["Y", "4c", 0.1598, 0.25, 0.5502], ["Y", "4c", 0.3204, 0.25, 0.7889], ["Au", "4c", 0.4069, 0.25, 0.1958], ["S", "4c", 0.1819, 0.25, 0.9549]], "relaxed_in": "r²SCAN+rVV10", "starting_structure": "a calculated one from the Alexandria database"}, "ground_state": {"method": "r²SCAN+rVV10", "program": "dft", "energy_above_hull_meV_per_atom": 37, "magnetic_order": "none"}, "notes_on_the_results": {"notes": ["The parameters are for atoms at rest. Velocities are for the γ ray of 77.3 keV. The splitting has the sign of eQVzz, for the ground level's tabulated quadrupole moment Q of +547 mb (Stone, IAEA, INDC(NDS)-0833, 2021).", "At Au the isomer shift comes out as +6.81 mm/s.", "By Löwdin's projections in the DFT code, Au's d orbitals hold 9.54 electrons, and dxy + dx²−y² − (dxz + dyz)/2 − dz² is 0.00, with z along the axis of Vzz. These counts move charge from anions to cations, so they compare only between sites with like neighbours, and to about 0.03 electron. A positive imbalance makes Vzz more positive, but uneven p orbitals, which aren't counted, often outweigh it.", "The isomer shift is against a source in Pt, from the density at the nucleus by a straight line that is fitted to the measured shifts of 12 sites. It misses those by nearly a fifth of their range, so the shift isn't given as a value."]}, "run_times": {"this_property": ["r²SCAN+rVV10 single point with electric field gradients (20 atoms, 360 k-points): 99 s on 4 vCPUs (Intel Xeon).", "r²SCAN+rVV10 single point with electric field gradients on a coarser k-mesh as a check (20 atoms, 198 k-points): 2.4 min on 4 vCPUs (Intel Xeon).", "r²SCAN+rVV10 single point (20 atoms, 198 k-points): 38 s on 16 vCPUs (Intel Xeon).", "Together these used 26 vCPU-minutes."]}}